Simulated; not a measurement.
{"formula": "Rb5Fe3O6", "space_group": "I-42d", "property": "infrared spectrum", "method": {"name": "r²SCAN+U (U = 2.5 eV on Fe), from the harmonic vibrations at Γ and the Born charges, with those charges from Berry phases, and with the electronic permittivity in HSE06", "program": "dft", "known_error": "In our tests of r²SCAN on 200 measured infrared and Raman lines of 41 crystals, half of the frequencies were within 1.6% and nine in ten within 7%, soft ones worst, but no intensity was compared with a measurement; none of those tests was on a magnet."}, "notes": ["In our tests HSE06's electronic permittivity was 5% below the measured one in MnO, and 7 to 25% below PBEsol+U's in four oxides.", "By symmetry, the optical modes are 7A1 + 9B1, seen in Raman spectra alone; 11B2 + 22E, seen in both Raman and infrared spectra; and 10A2, seen in neither.", "Only a few kinds of bond are examined in naming a mode's motion, so it may also stretch others.", "The lines are at their harmonic, transverse frequencies. Stability away from Γ wasn't calculated. Intensities are areas, averaged over directions and for a mole of the formula as it's written. A relative one has the largest as 100, and is null where symmetry forbids the line. Brackets give the direction of the field that is absorbed. Only the main shares of the kinetic energy are given.", "The remaining notes are on the crystal's structure and ground state.", "In our tests on oxides, the gap in r²SCAN with a U missed measured ones by 0.5 eV on average, and was about as often too wide as too narrow.", "r²SCAN+U can choose the wrong magnetic order, or give one to a crystal that really has none."], "caution": "The crystal's structure or ground state is in some doubt; see the notes after the results.", "structure": {"cell": {"a": 8.668, "c": 14.775}, "sites": [["Rb", "4a", 0, 0, 0], ["Rb", "8c", 0, 0, 0.2446], ["Rb", "8d", 0.2856, 0.25, 0.125], ["Fe", "4b", 0, 0, 0.5], ["Fe", "8d", 0.7591, 0.25, 0.125], ["O", "8d", 0.971, 0.25, 0.125], ["O", "16e", 0.0777, 0.1581, 0.4253]], "relaxed_in": "r²SCAN+U (U = 2.5 eV on Fe)", "starting_structure": "a calculated one from the Materials Project"}, "values": {"infrared_active_lines": 33, "strongest_line_cm-1": 608, "its_intensity_km_per_mol": 1661, "total_intensity_km_per_mol": 5948, "highest_polar_longitudinal_frequency_cm-1": 722, "lines": [{"frequency_cm-1": 35, "symmetry": "E (⊥ c)", "relative_intensity": 2, "raman_active": true, "kinetic_energy": "Rb 83%"}, {"frequency_cm-1": 47, "symmetry": "E (⊥ c)", "relative_intensity": 0, "raman_active": true, "kinetic_energy": "Rb 83%"}, {"frequency_cm-1": 49, "symmetry": "A2", "relative_intensity": null, "raman_active": false, "kinetic_energy": "Rb 41%, O 41%, Fe 18%"}, {"frequency_cm-1": 52, "symmetry": "B2 (∥ c)", "relative_intensity": 0, "raman_active": true, "kinetic_energy": "Rb 65%, O 21%"}, {"frequency_cm-1": 54, "symmetry": "E (⊥ c)", "relative_intensity": 0, "raman_active": true, "kinetic_energy": "Rb 57%, O 35%"}, {"frequency_cm-1": 63, "symmetry": "A2", "relative_intensity": null, "raman_active": false, "kinetic_energy": "Rb 93%"}, {"frequency_cm-1": 63, "symmetry": "E (⊥ c)", "relative_intensity": 2, "raman_active": true, "kinetic_energy": "Rb 90%"}, {"frequency_cm-1": 72, "symmetry": "E (⊥ c)", "relative_intensity": 2, "raman_active": true, "kinetic_energy": "Rb 46%, O 39%"}, {"frequency_cm-1": 74, "symmetry": "A1", "relative_intensity": null, "raman_active": true, "kinetic_energy": "Rb 98%"}, {"frequency_cm-1": 74, "symmetry": "B1", "relative_intensity": null, "raman_active": true, "kinetic_energy": "Rb 98%"}, {"frequency_cm-1": 76, "symmetry": "B2 (∥ c)", "relative_intensity": 3, "raman_active": true, "kinetic_energy": "Rb 86%"}, {"frequency_cm-1": 77, "symmetry": "E (⊥ c)", "relative_intensity": 3, "raman_active": true, "kinetic_energy": "Rb 48%, O 40%"}, {"frequency_cm-1": 77, "symmetry": "A2", "relative_intensity": null, "raman_active": false, "kinetic_energy": "Rb 76%"}, {"frequency_cm-1": 87, "symmetry": "E (⊥ c)", "relative_intensity": 0, "raman_active": true, "kinetic_energy": "Rb 93%"}, {"frequency_cm-1": 90, "symmetry": "B2 (∥ c)", "relative_intensity": 1, "raman_active": true, "kinetic_energy": "Rb 82%"}, {"frequency_cm-1": 90, "symmetry": "B1", "relative_intensity": null, "raman_active": true, "kinetic_energy": "Rb 94%"}, {"frequency_cm-1": 90, "symmetry": "E (⊥ c)", "relative_intensity": 0, "raman_active": true, "kinetic_energy": "Rb 74%, O 19%"}, {"frequency_cm-1": 99, "symmetry": "A1", "relative_intensity": null, "raman_active": true, "kinetic_energy": "Rb 81%"}, {"frequency_cm-1": 101, "symmetry": "E (⊥ c)", "relative_intensity": 8, "raman_active": true, "kinetic_energy": "Rb 80%"}, {"frequency_cm-1": 108, "symmetry": "B1", "relative_intensity": null, "raman_active": true, "kinetic_energy": "Fe 43%, O 32%, Rb 25%"}, {"frequency_cm-1": 109, "symmetry": "B2 (∥ c)", "relative_intensity": 5, "raman_active": true, "kinetic_energy": "Rb 69%, Fe 17%"}, {"frequency_cm-1": 111, "symmetry": "A2", "relative_intensity": null, "raman_active": false, "kinetic_energy": "Rb 80%, O 17%"}, {"frequency_cm-1": 113, "symmetry": "E (⊥ c)", "relative_intensity": 3, "raman_active": true, "kinetic_energy": "Rb 84%"}, {"frequency_cm-1": 116, "symmetry": "B1", "relative_intensity": null, "raman_active": true, "kinetic_energy": "Rb 69%, O 21%"}, {"frequency_cm-1": 117, "symmetry": "E (⊥ c)", "relative_intensity": 4, "raman_active": true, "kinetic_energy": "Rb 40%, O 32%, Fe 28%"}, {"frequency_cm-1": 136, "symmetry": "E (⊥ c)", "relative_intensity": 0, "raman_active": true, "kinetic_energy": "Fe 54%, Rb 28%, O 18%"}, {"frequency_cm-1": 145, "symmetry": "B2 (∥ c)", "relative_intensity": 2, "raman_active": true, "kinetic_energy": "Fe 59%, O 22%, Rb 20%"}, {"frequency_cm-1": 145, "symmetry": "A2", "relative_intensity": null, "raman_active": false, "kinetic_energy": "Fe 84%, O 16%"}, {"frequency_cm-1": 153, "symmetry": "E (⊥ c)", "relative_intensity": 0, "raman_active": true, "kinetic_energy": "O 55%, Fe 27%, Rb 18%"}, {"frequency_cm-1": 160, "symmetry": "B1", "relative_intensity": null, "raman_active": true, "kinetic_energy": "Fe 54%, O 34%"}, {"frequency_cm-1": 164, "symmetry": "A1", "relative_intensity": null, "raman_active": true, "kinetic_energy": "Fe 48%, O 32%, Rb 20%"}, {"frequency_cm-1": 169, "symmetry": "B2 (∥ c)", "relative_intensity": 2, "raman_active": true, "kinetic_energy": "O 63%, Fe 27%"}, {"frequency_cm-1": 190, "symmetry": "A2", "relative_intensity": null, "raman_active": false, "kinetic_energy": "O 87%"}, {"frequency_cm-1": 194, "symmetry": "E (⊥ c)", "relative_intensity": 0, "raman_active": true, "kinetic_energy": "O 61%, Fe 34%"}, {"frequency_cm-1": 201, "symmetry": "A1", "relative_intensity": null, "raman_active": true, "kinetic_energy": "O 97%"}, {"frequency_cm-1": 211, "symmetry": "E (⊥ c)", "relative_intensity": 0, "raman_active": true, "kinetic_energy": "O 60%, Fe 39%"}, {"frequency_cm-1": 211, "symmetry": "B2 (∥ c)", "relative_intensity": 4, "raman_active": true, "kinetic_energy": "O 67%, Fe 30%"}, {"frequency_cm-1": 225, "symmetry": "B2 (∥ c)", "relative_intensity": 5, "raman_active": true, "kinetic_energy": "O 74%, Fe 23%"}, {"frequency_cm-1": 234, "symmetry": "E (⊥ c)", "relative_intensity": 1, "raman_active": true, "kinetic_energy": "O 66%, Fe 31%"}, {"frequency_cm-1": 241, "symmetry": "E (⊥ c)", "relative_intensity": 22, "raman_active": true, "kinetic_energy": "O 74%, Fe 22%"}, {"frequency_cm-1": 251, "symmetry": "A2", "relative_intensity": null, "raman_active": false, "kinetic_energy": "O 79%, Fe 20%"}, {"frequency_cm-1": 255, "symmetry": "A1", "relative_intensity": null, "raman_active": true, "kinetic_energy": "O 84%, Fe 16%"}, {"frequency_cm-1": 264, "symmetry": "B1", "relative_intensity": null, "raman_active": true, "kinetic_energy": "O 93%"}, {"frequency_cm-1": 271, "symmetry": "B2 (∥ c)", "relative_intensity": 15, "raman_active": true, "kinetic_energy": "O 86%"}, {"frequency_cm-1": 286, "symmetry": "A2", "relative_intensity": null, "raman_active": false, "kinetic_energy": "O 93%"}, {"frequency_cm-1": 320, "symmetry": "A2", "relative_intensity": null, "raman_active": false, "kinetic_energy": "O 58%, Fe 42%"}, {"frequency_cm-1": 334, "symmetry": "E (⊥ c)", "relative_intensity": 26, "raman_active": true, "kinetic_energy": "O 52%, Fe 47%"}, {"frequency_cm-1": 355, "symmetry": "B1", "relative_intensity": null, "raman_active": true, "kinetic_energy": "Fe 54%, O 46%"}, {"frequency_cm-1": 375, "symmetry": "E (⊥ c)", "relative_intensity": 3, "raman_active": true, "kinetic_energy": "Fe 71%, O 29%"}, {"frequency_cm-1": 394, "symmetry": "B2 (∥ c)", "relative_intensity": 2, "raman_active": true, "kinetic_energy": "Fe 64%, O 36%"}, {"frequency_cm-1": 608, "symmetry": "E (⊥ c)", "relative_intensity": 100, "raman_active": true, "kinetic_energy": "O 78%, Fe 22%", "motion": "stretches Fe–O"}, {"frequency_cm-1": 611, "symmetry": "B1", "relative_intensity": null, "raman_active": true, "kinetic_energy": "O 78%, Fe 22%", "motion": "stretches Fe–O"}, {"frequency_cm-1": 613, "symmetry": "A1", "relative_intensity": null, "raman_active": true, "kinetic_energy": "O 81%, Fe 19%", "motion": "stretches Fe–O"}, {"frequency_cm-1": 642, "symmetry": "E (⊥ c)", "relative_intensity": 67, "raman_active": true, "kinetic_energy": "O 85%, Fe 15%", "motion": "stretches Fe–O"}, {"frequency_cm-1": 649, "symmetry": "B2 (∥ c)", "relative_intensity": 50, "raman_active": true, "kinetic_energy": "O 85%", "motion": "stretches Fe–O"}, {"frequency_cm-1": 697, "symmetry": "E (⊥ c)", "relative_intensity": 25, "raman_active": true, "kinetic_energy": "O 92%", "motion": "stretches Fe–O"}, {"frequency_cm-1": 701, "symmetry": "B1", "relative_intensity": null, "raman_active": true, "kinetic_energy": "O 92%", "motion": "stretches Fe–O"}, {"frequency_cm-1": 734, "symmetry": "A1", "relative_intensity": null, "raman_active": true, "kinetic_energy": "O 98%", "motion": "stretches Fe–O"}, {"frequency_cm-1": 743, "symmetry": "A2", "relative_intensity": null, "raman_active": false, "kinetic_energy": "O 92%", "motion": "stretches Fe–O"}]}, "ground_state": {"method": "r²SCAN+U", "program": "dft", "energy_above_hull_meV_per_atom": 3, "magnetic_order": "ferrimagnetic"}, "notes_on_the_results": {"notes": ["The Born charges, as means over directions and each element's atoms, are 1.22 for Rb, 1.81 for Fe and −1.92 for O. A line's dipole needn't follow from the mean Born charges, since their principal values run from −0.28 to 2.83 for Fe and from −3.23 to −1.05 for O.", "The remaining notes are on the crystal's structure and ground state.", "The lowest calculated mixture of competing phases rests on the fitted energy of Fe, with which that metal's compounds are usually off by 0.1 eV for each of its atoms, and seldom by over 0.3. Alloys and other metal-rich compounds of Fe are left out in r²SCAN+U, and one of them might lower the mixture."]}, "run_times": {"this_property": ["r²SCAN+U finite-difference Γ-point phonons with their ground state (28 atoms, 3×3×3 k-mesh, spin-polarised): 5.6 min on 16 vCPUs (AMD EPYC).", "r²SCAN+U single point with Berry-phase polarisation, 23 runs (28 atoms, 4×4×4 k-mesh, spin-polarised): 39 s to 3.4 min each on 16 vCPUs, summing to 35 min.", "HSE06 single point (28 atoms, 2×2×2 k-mesh, spin-polarised): 6.0 min on 16 vCPUs (Intel Xeon).", "HSE06 DFPT permittivity and Born charges with their ground state (28 atoms, 2×2×2 k-mesh, further k-points of its own for the field's response, spin-polarised): 4.9 min on 32 vCPUs (AMD EPYC).", "Together these used 15 vCPU-hours."]}}